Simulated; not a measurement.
{"formula": "MnRh3Zn2", "space_group": "Cmmm", "property": "plasma frequency and Fermi velocity", "method": {"name": "r²SCAN", "program": "The DFT code and BoltzTraP2 26.3.1", "known_error": "In our tests on 28 metals, its plasma frequencies missed the measured ones by 13% in the median and were mostly too high, most of all in the magnets Fe and FeSn, at 1.7 and 2.6 times the measured."}, "notes": ["BoltzTraP2 interpolated the bands from 5494 irreducible k-points. The sums over the Fermi surface are at 300 K, without spin–orbit coupling. The plasma frequency is Drude's, unscreened. All electrons are taken to have one mean free path λ, which isn't calculated. Correlations that make electrons heavier are left out.", "These are the figures of the magnetic order that is given, and can change much with that order.", "The remaining notes are on the crystal's structure and ground state.", "r²SCAN can give a metal moments that are too large, or that the real one lacks, and can choose the wrong order."], "values": {"plasma_frequency_eV": 3.24, "rms_fermi_velocity_1e5_m_per_s": 3.38, "resistivity_times_mean_free_path_1e-16_ohm_m2": 17.8, "lowest_plasma_frequency_eV": 2.92, "highest_plasma_frequency_eV": 3.74, "resistivity_times_mean_free_path_along_best_axis_1e-16_ohm_m2": 13.9, "resistivity_times_mean_free_path_along_worst_axis_1e-16_ohm_m2": 21.5}, "structure": {"cell": {"a": 4.253, "b": 12.746, "c": 5.949}, "sites": [["Mn", "4i", 0, 0.1659, 0], ["Rh", "4k", 0, 0, 0.2505], ["Rh", "8n", 0, 0.3329, 0.2511], ["Zn", "2b", 0.5, 0, 0], ["Zn", "2c", 0.5, 0, 0.5], ["Zn", "4j", 0, 0.1667, 0.5]], "relaxed_in": "r²SCAN", "starting_structure": "a calculated one from the Alexandria database"}, "ground_state": {"method": "r²SCAN", "program": "dft", "energy_above_hull_meV_per_atom": 0, "magnetic_order": "antiferromagnetic"}, "notes_on_the_results": {"notes": ["The plasma frequency is 3.74 eV along a, 2.98 along b and 2.92 along c, with a root mean square of 3.24. On their own k-mesh, these sums have 0.47 states per eV and atom at the Fermi level.", "The resistivity times λ is 13.9 × 10⁻¹⁶ Ω m² along a, 20.0 along b and 21.5 along c, with a harmonic mean of 17.8."]}, "run_times": {"this_property": ["r²SCAN single point with band energies, 43 runs (24 atoms, 288 k-points, spin-polarised): from 52 s (bands at 44 k-points) to 2.7 min (bands at 289 k-points) on 16 vCPUs (AMD EPYC), summing to 91 min.", "BoltzTraP2, band interpolation and Boltzmann transport, 5 runs (24 atoms): from 6 s (26 bands, 44 irreducible k-points) to 29 s (28 bands, 2,106 irreducible k-points) on 4 vCPUs (AMD EPYC), summing to 57 s.", "BoltzTraP2, band interpolation and Boltzmann transport (24 atoms, 28 bands, 5,494 irreducible k-points): 3.9 min on 32 vCPUs (AMD EPYC).", "Together these used 26 vCPU-hours."]}}